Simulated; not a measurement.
{"formula": "Tb2Au5F21", "space_group": "P-1", "property": "electric field gradients and quadrupole couplings", "method": {"name": "r²SCAN", "program": "our DFT code", "known_error": "These runs use's own PAW data, which differ from the ground state's."}, "notes": ["The gradients are for atoms at rest. Vzz is the tensor's principal value of largest size. A coupling is the size of eQVzz/h, for the isotope's tabulated quadrupole moment Q (Stone, IAEA, INDC(NDS)-0833, 2021). A site's number counts its element's sites in the structure's order.", "Spin–orbit coupling is left out, which can move the gradients at and beside Au. In our tests it moved some heavy elements' by next to nothing, and Bi's in Bi₂Se₃ by over half.", "Any hyperfine field from the 4f moments of Tb is left out.", "The remaining notes are on the crystal's structure and ground state.", "Tb is calculated as trivalent, with its 4f electrons held in the core, so their moment and levels are left out. Its PAW file is pslibrary's, regenerated with an added f projector that was set by agreement with VASP.", "Tb's filled 4f level can really lie above the anions' bands, and narrow the gap greatly.", "The gap in r²SCAN is usually too narrow, unless a real 4f level lies inside it.", "With spin–orbit coupling a gap in r²SCAN is usually too narrow, so it needn't be nearer the real one than the gap without.", "The ground state's values with spin–orbit coupling are our DFT code's without it, plus the changes that VASP finds in r²SCAN, since our DFT code can't add it with our PAW files that hold 4f electrons in the core."], "caution": "The crystal's structure or ground state is in some doubt; see the notes after the results.", "values": {"sites": {"Tb1": {"Vzz_1e21_V_per_m2": null}, "Tb2": {"Vzz_1e21_V_per_m2": null}, "Au1": {"Vzz_1e21_V_per_m2": -25.9, "asymmetry": 0.25, "Vzz_axis": "at 88° to its shortest bond (to F)", "isotope": "197Au", "quadrupole_coupling_size_MHz": 342, "highest_NQR_line_MHz": 173}, "Au2": {"Vzz_1e21_V_per_m2": -27.4, "asymmetry": 0.04, "Vzz_axis": "at 88° to its shortest bond (to F)", "isotope": "197Au", "quadrupole_coupling_size_MHz": 362, "highest_NQR_line_MHz": 181}, "Au3": {"Vzz_1e21_V_per_m2": -24.5, "asymmetry": 0.25, "Vzz_axis": "at 90° to its shortest bond (to F)", "isotope": "197Au", "quadrupole_coupling_size_MHz": 324, "highest_NQR_line_MHz": 164}, "Au4": {"Vzz_1e21_V_per_m2": -21.3, "asymmetry": 0.28, "Vzz_axis": "at 87° to its shortest bond (to F)", "isotope": "197Au", "quadrupole_coupling_size_MHz": 282, "highest_NQR_line_MHz": 143}, "Au5": {"Vzz_1e21_V_per_m2": -16.2, "asymmetry": 0.16, "Vzz_axis": "at 89° to its shortest bond (to F)", "isotope": "197Au", "quadrupole_coupling_size_MHz": 215, "highest_NQR_line_MHz": 108}, "F1": {"Vzz_1e21_V_per_m2": 7.15, "asymmetry": 0.18}, "F2": {"Vzz_1e21_V_per_m2": 6.82, "asymmetry": 0.53}, "F3": {"Vzz_1e21_V_per_m2": 22.8, "asymmetry": 0.07}, "F4": {"Vzz_1e21_V_per_m2": 23.0, "asymmetry": 0.1}, "F5": {"Vzz_1e21_V_per_m2": 23.6, "asymmetry": 0.06}, "F6": {"Vzz_1e21_V_per_m2": 24.1, "asymmetry": 0.05}, "F7": {"Vzz_1e21_V_per_m2": 21.5, "asymmetry": 0.19}, "F8": {"Vzz_1e21_V_per_m2": 22.0, "asymmetry": 0.09}, "F9": {"Vzz_1e21_V_per_m2": 23.7, "asymmetry": 0.05}, "F10": {"Vzz_1e21_V_per_m2": 22.4, "asymmetry": 0.09}, "F11": {"Vzz_1e21_V_per_m2": 23.1, "asymmetry": 0.17}, "F12": {"Vzz_1e21_V_per_m2": 22.3, "asymmetry": 0.21}, "F13": {"Vzz_1e21_V_per_m2": 24.9, "asymmetry": 0.04}, "F14": {"Vzz_1e21_V_per_m2": 26.0, "asymmetry": 0.04}, "F15": {"Vzz_1e21_V_per_m2": 20.8, "asymmetry": 0.15}, "F16": {"Vzz_1e21_V_per_m2": 20.2, "asymmetry": 0.08}, "F17": {"Vzz_1e21_V_per_m2": 27.1, "asymmetry": 0.02}, "F18": {"Vzz_1e21_V_per_m2": 26.7, "asymmetry": 0.07}, "F19": {"Vzz_1e21_V_per_m2": 21.3, "asymmetry": 0.14}, "F20": {"Vzz_1e21_V_per_m2": 20.9, "asymmetry": 0.06}, "F21": {"Vzz_1e21_V_per_m2": 23.2, "asymmetry": 0.18}, "F22": {"Vzz_1e21_V_per_m2": 23.3, "asymmetry": 0.02}}}, "structure": {"cell": {"a": 7.848, "b": 9.049, "c": 11.883, "alpha": 89.11, "beta": 87.04, "gamma": 87.2}, "sites": [["Tb", "2i", 0.1661, 0.1834, -0.0026], ["Tb", "2i", 0.1782, 0.3117, 0.4942], ["Au", "2i", 0.0576, 0.5077, 0.7876], ["Au", "2i", 0.0606, 0.9813, 0.7007], ["Au", "2i", 0.3152, 0.7209, 0.4052], ["Au", "2i", 0.3363, 0.7759, 0.0938], ["Au", "2i", 0.471, 0.7487, 0.7616], ["F", "1a", 0, 0, 0], ["F", "1g", 0, 0.5, 0.5], ["F", "2i", 0.0073, 0.1409, 0.4201], ["F", "2i", 0.0727, 0.398, 0.0891], ["F", "2i", 0.0836, 0.1207, 0.1889], ["F", "2i", 0.0937, 0.3848, 0.3103], ["F", "2i", 0.0736, 0.7239, 0.3753], ["F", "2i", 0.0995, 0.7322, 0.0735], ["F", "2i", 0.1455, 0.1086, 0.8115], ["F", "2i", 0.2006, 0.4153, 0.6686], ["F", "2i", 0.2052, 0.0835, 0.592], ["F", "2i", 0.2033, 0.3983, 0.8892], ["F", "2i", 0.2854, 0.7154, 0.8674], ["F", "2i", 0.3153, 0.7396, 0.6444], ["F", "2i", 0.3256, 0.9661, 0.0138], ["F", "2i", 0.3357, 0.5089, 0.4432], ["F", "2i", 0.3039, 0.9231, 0.3602], ["F", "2i", 0.3556, 0.5938, 0.1761], ["F", "2i", 0.3477, 0.2116, 0.3511], ["F", "2i", 0.3788, 0.2425, 0.1121], ["F", "2i", 0.4281, 0.1859, 0.884], ["F", "2i", 0.4458, 0.2682, 0.565]], "relaxed_in": "r²SCAN", "starting_structure": "a measured one from the Crystallography Open Database"}, "ground_state": {"method": "r²SCAN", "program": "our DFT code", "energy_above_hull_meV_per_atom": 0, "magnetic_order_without_4f_moments": "none"}, "notes_on_the_results": {"notes": ["In 10²¹ V/m², Vzz comes out as −13.1 (asymmetry 0.59) at Tb1 and −11.4 (asymmetry 0.13) at Tb2. That isn't given as a value, since the 4f electrons are frozen as a round shell, which leaves out their own gradient.", "By Löwdin's projections in our DFT code, Au1's d orbitals hold 8.80 electrons, and dxy + dx²−y² − (dxz + dyz)/2 − dz² is −0.93, with z along the axis of Vzz; Au2's d orbitals hold 8.80 electrons, and dxy + dx²−y² − (dxz + dyz)/2 − dz² is −0.94, with z along the axis of Vzz; Au3's d orbitals hold 8.81 electrons, and dxy + dx²−y² − (dxz + dyz)/2 − dz² is −0.91, with z along the axis of Vzz. These counts move charge from anions to cations, so they compare only between sites with like neighbours, and to about 0.03 electron. A positive imbalance makes Vzz more positive, but uneven p orbitals, which aren't counted, often outweigh it.", "The gradient at Au1, Au2, Au3, Au4 and Au5 is less sure than the known error says. Those of linear gold(I) were 11 to 38% too small, and those of square-planar gold(III) up to 1.9 mm/s off, most of all where the measured one is near zero.", "The remaining notes are on the crystal's structure and ground state.", "The ground state's band edges weren't searched for again with spin–orbit coupling, so its gap with that may be too wide."]}, "run_times": {"this_property": ["Our DFT code, r²SCAN single point with electric field gradients (56 atoms, 48 k-points): 53 s on 16 vCPUs (Intel Xeon).", "Our DFT code, r²SCAN single point (56 atoms, 48 k-points): 84 s on 16 vCPUs (AMD EPYC).", "Together these used 37 vCPU-minutes."]}}